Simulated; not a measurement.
{"formula": "Pb2Cu7(AsO4)6", "space_group": "P-1", "property": "band gap", "method": {"name": "HSE06, without phonons or spin–orbit coupling, but for the values that name the coupling", "program": "dft", "known_error": "In our tests on nine magnetic oxides of copper, HSE06's gap was always wider than the measured one, by 1.4 eV on average."}, "notes": ["The least direct gap is taken within one spin.", "HSE06's band edges were sought on its k-mesh, at points where the ground state's bands lie at or near their edges, and where its own levels pointed to a narrower gap. So a place that symmetry doesn't fix is usually taken from those bands, and is only rough.", "Excitations within a partly filled d shell can absorb light far below this gap.", "That is with the moments along c, and is only an estimate, since a magnet's band edges may be other states in the two methods.", "Coordinates of k are in the reciprocal axes of the conventional cell.", "The remaining notes are on the crystal's structure and ground state.", "r²SCAN can choose the wrong magnetic order, or give one to a crystal that really has none."], "structure": {"cell": {"a": 5.173, "b": 8.353, "c": 11.285, "alpha": 90.33, "beta": 90.59, "gamma": 93.33}, "sites": [["Pb", "2i", 0.4997, 0.5394, 0.3306], ["Cu", "1a", 0, 0, 0], ["Cu", "1e", 0.5, 0.5, 0], ["Cu", "1f", 0.5, 0, 0.5], ["Cu", "2i", 0.0188, 0.7191, 0.8342], ["Cu", "2i", 0.0357, 0.0806, 0.6792], ["As", "2i", 0.027, 0.6607, 0.1147], ["As", "2i", 0.0347, 0.7298, 0.5521], ["As", "2i", 0.4821, 0.0811, 0.2201], ["O", "2i", 0.109, 0.3402, 0.3216], ["O", "2i", 0.1199, 0.7816, 0.9983], ["O", "2i", 0.127, 0.7481, 0.2422], ["O", "2i", 0.1835, 0.9173, 0.5803], ["O", "2i", 0.1874, 0.2481, 0.5553], ["O", "2i", 0.1977, 0.492, 0.1025], ["O", "2i", 0.2303, 0.0968, 0.1236], ["O", "2i", 0.2693, 0.609, 0.5138], ["O", "2i", 0.2925, 0.0469, 0.8156], ["O", "2i", 0.291, 0.3947, 0.8788], ["O", "2i", 0.328, 0.0229, 0.3495], ["O", "2i", 0.3766, 0.7294, 0.7749]], "relaxed_in": "r²SCAN", "starting_structure": "a calculated one from the Materials Project"}, "values": {"band_gap_eV": 3.35, "gap_type": "indirect", "valence_top_at": "zone-boundary point k = (0, 0.5, −0.5)", "conduction_bottom_at": "Γ", "least_direct_gap_eV": 3.44, "least_direct_gap_at": "near k = (0, 0.25, −0.5)", "band_gap_with_spin_orbit_eV": 3.34, "sizes_of_the_largest_moments_within_atomic_spheres_μB": {"Cu": 0.78}}, "ground_state": {"method": "r²SCAN", "program": "dft", "energy_above_hull_meV_per_atom": 0, "band_gap_eV": 1.13, "band_gap_with_spin_orbit_eV": 1.12, "magnetic_order": "ferrimagnetic"}, "notes_on_the_results": {"notes": ["Both edges belong to the majority spin.", "The gap with spin–orbit coupling is HSE06's, less the 0.01 eV that the coupling takes from the gap in r²SCAN on this structure."]}, "run_times": {"this_property": ["HSE06 single point with band energies (39 atoms, 16 k-points, bands at 6 k-points, spin-polarised): 2.0 min on 32 vCPUs (AMD EPYC)."]}}